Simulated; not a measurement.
{"formula": "TaZn5", "space_group": "Cmmm", "property": "relaxed structure and formation energy", "method": {"name": "r²SCAN", "program": "dft", "known_error": "On alloys and other crystals with few anions or none in our tests, it missed measured formation enthalpies by 0.05 eV per atom and volumes by 1.5% on average. Its competing phases and elements may have used any of our builds. Put on one zero, their energies agreed within 0.13 meV per atom in nine of ten, but about one magnetic run in fifty ended in another state."}, "notes": ["A learned potential took the relaxation's first steps, and DFT finished it. No distortion of lower symmetry was looked for, except any that an order of spins or orbitals brings, so the crystal may be unstable against one.", "The values with spin–orbit coupling rest on a further run, with no atom moved. All the others leave it out.", "The hull is built from a list of measured and predicted phases of these elements, in the same method. Most of those were relaxed by a learned potential and then loosely by DFT, which in a few left the potential's cell as it was.", "In our tests the cohesive energies of 22 transition metals missed by 0.4 eV per atom on average, and a compound carries its elements' errors in proportion.", "The states at the Fermi level are averaged over about 0.1 eV.", "A label such as Zn1 counts that element's sites, in the structure's order.", "The formation energy is relative to bcc Ta and hcp Zn.", "Our list of phases has no other structure of this formula, so none was compared."], "structure": {"cell": {"a": 3.884, "b": 11.272, "c": 3.99}, "sites": [["Ta", "2a", 0, 0, 0], ["Zn", "2c", 0.5, 0, 0.5], ["Zn", "4i", 0, 0.3232, 0], ["Zn", "4j", 0, 0.1628, 0.5]], "relaxed_in": "r²SCAN", "before_relaxation": {"source": "a calculated one from the Alexandria database", "space_group": "Cmmm", "cell": {"a": 3.915, "b": 11.484, "c": 4.032}, "sites": [["Ta", "2a", 0, 0, 0], ["Zn", "2c", 0.5, 0, 0.5], ["Zn", "4i", 0, 0.3243, 0], ["Zn", "4j", 0, 0.1642, 0.5]]}}, "values": {"formation_energy_eV_per_atom": -0.02, "energy_above_hull_meV_per_atom": 60, "cohesive_energy_eV_per_atom": 2.57, "band_gap_eV": 0.0, "states_at_fermi_level_per_eV_per_atom": 0.3, "unenhanced_sommerfeld_coefficient_mJ_per_K2_per_mol_of_atoms": 0.71, "density_g_per_cm3": 9.65, "volume_Å3_per_atom": 14.56, "magnetic_order": "none", "formation_energy_with_spin_orbit_eV_per_atom": -0.019, "band_gap_with_spin_orbit_eV": 0.0, "states_at_fermi_level_with_spin_orbit_per_eV_per_atom": 0.3, "dimensions_of_bonding": 3, "is_polar": false, "nearest_neighbours_Å": {"Zn–Zn": 2.55, "Ta–Zn": 2.71}, "neighbours": {"Ta": "12 Zn (4 at 2.71 and 8 at 2.78 Å) [cuboctahedron]", "Zn1": "8 Zn (4 at 2.67 and 4 at 2.82 Å) and 4 Ta at 2.78 Å [cuboctahedron]", "Zn2": "10 Zn at 2.55 to 2.82 Å and 2 Ta at 2.78 Å [cuboctahedron]", "Zn3": "10 Zn at 2.67 to 2.79 Å and 2 Ta at 2.71 Å [cuboctahedron]"}, "shortest_distances_of_other_pairs_Å": {"Ta–Ta": 3.88}, "lowest_mixture_of_other_formulas": [{"formula": "TaZn16", "space_group": "Cmcm", "share_of_atoms": 0.607, "formation_energy_eV_per_atom": -0.029, "structure_is_by_analogy": true}, {"formula": "TaZn2", "space_group": "P6_3/mmc", "share_of_atoms": 0.393, "formation_energy_eV_per_atom": -0.16, "structure_is_from": "the Materials Project"}], "energy_above_that_mixture_meV_per_atom": 60}, "notes_on_the_results": {"notes": ["The relaxed crystal is itself among the listed phases, one from Alexandria.", "No lower state came from starting with parallel or opposed spins."]}, "run_times": {"relaxation_and_ground_state": ["The learned potential PET-MAD, first guess at the structure, which DFT may not use (6 atoms): 25 s on 4 vCPUs (Intel Xeon).", "r²SCAN single point, 9 runs: from 7 s (6 atoms, 120 k-points, spin-polarised) to 17 s (12 atoms, 200 k-points, spin-polarised, light settings) on 4 vCPUs (AMD EPYC), summing to 91 s.", "r²SCAN single point, 3 runs (12 atoms, spin-polarised, light settings): from 7 s (320 k-points) to 9 s (270 k-points) on 16 vCPUs (AMD EPYC), summing to 24 s.", "r²SCAN relaxation (6 atoms, 480 k-points, 5 steps): 11 s on 4 vCPUs (AMD EPYC).", "r²SCAN relaxation (6 atoms, 972 k-points, 4 steps): 10 s on 16 vCPUs (AMD EPYC).", "r²SCAN single point with band energies (6 atoms, 480 k-points, bands at 375 k-points): 7 s on 16 vCPUs (AMD EPYC).", "r²SCAN single point with density of states (6 atoms, 288 k-points, 2,304-point k-mesh for the density of states): 13 s on 4 vCPUs (AMD EPYC).", "r²SCAN+SOC single point with density of states (6 atoms, 288 k-points, 2,304-point k-mesh for the density of states): 19 s on 16 vCPUs (AMD EPYC).", "Together these used 25 vCPU-minutes."]}}